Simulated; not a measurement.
{"material": "amorphous SiO₂/largely crystalline HfO₂ with an oxide layer of 50% La and 50% Lu, at 3.6×10¹⁴ cations/cm²", "family": "thinner and thicker dipole layers between amorphous silica and largely crystalline hafnia", "design": {"dopant": "Lu", "codopant": "La", "share": 50, "cations": 4}, "added_cations_1e14_per_cm2": {"La": 1.81, "Lu": 1.81}, "method": "Learned potentials made this structure. NEP89 quenched the two films, and PET-MAD relaxed them, and then, with every mass set to 25 u, melted the middle of the stack at 5000 K, held it at 3200 K for 4.5 ps, cooled it to 1400 K in 9 ps and then to 100 K, and relaxed it. r²SCAN at 500 eV (PAW, Γ point, dipole correction) then relaxed it for up to 12 steps, towards 0.12 eV/Å. Atoms tagged 0 stayed where the potentials put them, and those tagged 2 moved as one body. The undoped stacks' and crystalline oxides' values were calculated beforehand in the DFT code, with the same PAW files. A threshold shift is the vacuum step of a blank, which is the same stack with a layer of HfO₂, less this stack's. The blank's layer has as many cations as this one. What HSE06 adds to the blank is taken from a blank with eight. No cell was tested for whether bonds still join the silica to the hafnia.", "check_against_measurements": "At this dose the method failed its check. With La, Al and Y, mean shifts from the blank were 0.165 V off, where predicting no shift gives 0.166, though the three came out in the measured order. From the stack with no layer, which wasn't the check's zero, they were 0.05 V off. The measured values were interpolated or scaled from other doses, and the other elements and quantities are unchecked at this one. Measured with La alone, in other stacks: −55 mV for each 10¹⁴/cm² (Suarez-Segovia et al., IEEE Electron Device Letters), and −0.35 V from a cap of unknown dose (Sato et al., VLSI Symposium 2008). No measured shift was compared for Lu.", "limits": "There is no silicon channel, gate metal or fixed charge, and the layer was put at the interface by hand. The potentials have no explicit long-range electrostatics. PET-MAD's energies favour large dipoles more than r²SCAN's do, so it probably exaggerates differences between layers. The slab's free faces can set its gap. The melt's height is fixed by an assumed volume for each oxide, which the added thickness mostly repeats.", "note": "This is one small glass. Its step scatters from glass to glass by 0.6 to 1.2 V, depending on the layer, so only the mean of many is a prediction. A state's shares are as the DFT code divides it among the atoms, and another division would give other shares.", "zero_of_the_shifts": "The blank only adds HfO₂ to HfO₂, which should shift nothing, yet its vacuum step lies 0.21 ± 0.05 V from that of the stack with no layer, for an unknown cause. So the zero of these shifts is unsure by about that much, and those from the blank were mostly more negative than the measured ones.", "threshold_shift_of_all_cells_V": {"mean": -0.319, "standard_error": 0.07, "cells": 128, "mean_from_the_stack_with_no_layer": -0.106}, "r2SCAN": {"vacuum_step_hafnia_less_silica_eV": 0.502, "slab_gap_eV": 3.512, "highest_filled_state_shares": {"O": 0.95, "Si": 0.0, "Hf": 0.05, "La": 0.0, "Lu": 0.0}, "lowest_empty_state_shares": {"O": 0.7, "Si": 0.28, "Hf": 0.01, "La": 0.01, "Lu": 0.0}, "threshold_shift_V": -1.899, "largest_force_left_eV_per_angstrom": 0.047, "dopants": {"La": {"effective_coordination_number": 3.89, "oxygen_bond_angstrom": 2.341, "share_of_its_oxygens_on_Si": 0.44, "share_of_its_oxygens_on_Hf": 0.89}, "Lu": {"effective_coordination_number": 5.29, "oxygen_bond_angstrom": 2.205, "share_of_its_oxygens_on_Si": 0.27, "share_of_its_oxygens_on_Hf": 0.73}}, "Si_O_Si_bridges": 43, "oxygens_on_one_Si": 9, "O_O_bonds": 0}, "structure_from_the_learned_potentials": {"cell_angstrom": [10.5, 10.5, 28.0], "elements": "O Si Si Si O O O Si O O O Si Si O Si O Si Si Si O Si O O Si O O O Si Si O O O O O Si O O Si O O Si O O O O Si O O Si O O O O Si O Si O O O Si Si O O Si O O O O O O O O O O O O O O O Hf O O O Hf O O O Hf O O Hf O Hf O O O O Hf O O O Hf O O Hf O O Hf Hf Hf O O O Hf O Hf O O O O O Hf Hf Hf Hf O O O Hf Hf O O Hf O O O Hf Hf Hf O Hf O O O O O O O O La Lu O La Lu", "tags": "0011110000011011100100011010011000111010011111001101010011111000110111101221211111121212122121112112222112212112212122121212211112221222112122211111111111", "positions_angstrom": [[3.377, 3.662, 5.915], [4.443, 4.417, 6.899], [6.812, 6.147, 9.087], [6.288, 0.228, 12.077], [7.399, 6.921, 12.594], [0.57, 7.916, 14.517], [4.053, 10.207, 8.364], [3.452, 9.07, 7.361], [10.32, 10.194, 5.729], [0.429, 7.787, 7.012], [9.6, 4.135, 7.227], [2.041, 7.785, 13.758], [4.575, 0.629, 9.63], [0.727, 4.237, 5.272], [8.73, 1.748, 12.959], [7.251, 1.599, 12.238], [0.818, 8.36, 11.21], [1.226, 7.245, 8.361], [0.24, 4.218, 8.345], [3.102, 3.783, 13.685], [5.361, 7.169, 6.844], [0.87, 9.965, 8.184], [9.397, 2.346, 5.238], [6.956, 7.069, 14.165], [0.732, 1.441, 9.938], [4.699, 8.564, 6.457], [1.938, 1.951, 12.233], [9.644, 3.925, 5.64], [10.428, 0.563, 8.859], [9.609, 8.341, 11.601], [9.229, 10.295, 9.724], [4.219, 6.012, 6.776], [7.773, 5.666, 7.871], [6.551, 6.678, 5.852], [1.774, 0.887, 11.05], [5.275, 2.125, 9.528], [10.109, 3.897, 9.813], [0.819, 9.331, 6.684], [0.646, 2.588, 16.199], [2.749, 7.837, 8.199], [1.814, 3.294, 6.118], [7.868, 6.868, 10.089], [1.263, 9.876, 11.384], [5.288, 0.133, 13.27], [9.618, 0.531, 12.239], [2.613, 3.45, 12.216], [6.019, 4.172, 6.507], [0.948, 5.666, 8.457], [8.929, 9.943, 11.283], [5.633, 10.42, 10.597], [9.992, 1.498, 7.606], [1.687, 7.474, 12.174], [1.41, 1.772, 5.708], [4.838, 3.681, 9.806], [2.364, 9.515, 6.233], [7.235, 5.285, 6.362], [2.589, 6.35, 14.256], [3.213, 0.801, 10.429], [0.655, 7.793, 9.753], [10.221, 4.186, 11.401], [8.548, 6.891, 11.52], [4.112, 3.984, 8.424], [5.928, 7.349, 8.372], [10.37, 1.303, 6.024], [6.013, 4.892, 9.85], [1.266, 4.368, 11.875], [1.483, 3.366, 7.716], [7.494, 9.584, 11.858], [6.572, 8.55, 14.532], [9.432, 3.141, 12.365], [3.797, 3.717, 11.081], [8.346, 4.826, 5.245], [0.889, 6.076, 16.482], [3.444, 5.312, 20.944], [10.443, 0.061, 20.941], [9.328, 3.922, 18.002], [6.943, 7.839, 20.754], [8.802, 1.422, 14.529], [7.19, 2.888, 17.027], [3.609, 4.685, 18.647], [4.967, 6.57, 19.075], [1.302, 0.842, 18.927], [5.5, 1.212, 18.985], [10.444, 3.838, 22.33], [5.625, 9.112, 18.864], [8.692, 2.544, 22.701], [6.993, 5.68, 17.461], [1.694, 1.174, 21.224], [3.682, 8.313, 16.744], [5.193, 7.796, 22.71], [3.444, 3.836, 22.327], [7.389, 8.634, 17.098], [5.195, 1.174, 21.224], [1.107, 10.091, 16.471], [3.163, 2.9, 17.823], [10.156, 8.127, 17.337], [3.442, 2.585, 20.741], [7.126, 0.014, 18.335], [3.606, 5.429, 16.832], [1.698, 4.984, 22.761], [3.444, 0.058, 20.938], [8.694, 6.43, 21.241], [1.693, 2.544, 22.695], [6.224, 0.484, 16.53], [5.102, 2.13, 17.206], [8.694, 10.241, 22.758], [10.444, 5.314, 20.948], [7.027, 7.43, 18.574], [10.443, 9.094, 22.337], [1.613, 8.152, 16.525], [5.805, 5.932, 14.499], [5.194, 2.543, 22.696], [10.436, 2.589, 20.743], [9.221, 2.342, 16.518], [5.194, 4.983, 22.76], [1.926, 1.38, 17.105], [10.435, 7.841, 20.755], [8.691, 7.798, 22.716], [8.303, 1.655, 19.071], [6.942, 2.587, 20.742], [5.46, 3.836, 18.677], [8.693, 1.177, 21.227], [7.486, 3.556, 18.929], [5.196, 6.426, 21.238], [6.945, 3.836, 22.329], [8.639, 6.42, 19.224], [8.819, 3.945, 15.224], [5.297, 3.617, 15.6], [3.864, 8.29, 18.725], [3.444, 9.092, 22.333], [6.946, 5.312, 20.946], [1.695, 10.239, 22.755], [10.441, 9.7, 18.623], [5.193, 10.239, 22.756], [1.691, 7.798, 22.708], [8.696, 4.985, 22.762], [7.068, 4.685, 15.837], [3.988, 5.051, 14.987], [6.944, 9.092, 22.336], [3.697, 0.93, 16.248], [1.694, 6.427, 21.238], [6.945, 0.059, 20.941], [3.442, 7.837, 20.753], [9.175, 0.344, 17.124], [1.901, 5.787, 19.157], [8.578, 9.373, 19.269], [9.602, 5.687, 11.772], [8.245, 6.489, 14.978], [2.958, 8.969, 14.226], [8.888, 9.226, 15.52], [10.438, 5.751, 18.35], [1.831, 8.613, 18.578], [0.065, 5.356, 14.665], [4.787, 9.811, 15.183]]}, "structure_after_r2SCAN": {"cell_angstrom": [10.5, 10.5, 28.0], "elements": "O Si Si Si O O O Si O O O Si Si O Si O Si Si Si O Si O O Si O O O Si Si O O O O O Si O O Si O O Si O O O O Si O O Si O O O O Si O Si O O O Si Si O O Si O O O O O O O O O O O O O O O Hf O O O Hf O O O Hf O O Hf O Hf O O O O Hf O O O Hf O O Hf O O Hf Hf Hf O O O Hf O Hf O O O O O Hf Hf Hf Hf O O O Hf Hf O O Hf O O O Hf Hf Hf O Hf O O O O O O O O La Lu O La Lu", "tags": "0011110000011011100100011010011000111010011111001101010011111000110111101221211111121212122121112112222112212112212122121212211112221222112122211111111111", "positions_angstrom": [[3.377, 3.662, 5.915], [4.443, 4.417, 6.899], [6.838, 6.168, 9.098], [6.375, 0.259, 12.032], [7.472, 6.932, 12.53], [0.825, 7.946, 14.455], [4.053, 10.207, 8.364], [3.452, 9.07, 7.361], [10.32, 10.194, 5.729], [0.429, 7.787, 7.012], [9.6, 4.135, 7.227], [2.277, 7.818, 13.675], [4.608, 0.671, 9.6], [0.727, 4.237, 5.272], [8.847, 1.725, 12.958], [7.388, 1.59, 12.181], [0.905, 8.369, 11.199], [1.226, 7.245, 8.361], [0.24, 4.218, 8.345], [3.128, 3.819, 13.703], [5.361, 7.169, 6.844], [0.87, 9.965, 8.184], [9.397, 2.346, 5.238], [7.161, 7.136, 14.132], [0.728, 1.449, 9.934], [4.699, 8.564, 6.457], [2.007, 1.946, 12.233], [9.644, 3.925, 5.64], [10.428, 0.563, 8.859], [9.686, 8.345, 11.594], [9.242, 10.284, 9.702], [4.219, 6.012, 6.776], [7.773, 5.666, 7.871], [6.551, 6.678, 5.852], [1.818, 0.92, 11.02], [5.344, 2.15, 9.455], [10.116, 3.888, 9.798], [0.819, 9.331, 6.684], [0.859, 2.633, 16.13], [2.749, 7.837, 8.199], [1.814, 3.294, 6.118], [7.942, 6.875, 10.052], [1.368, 9.884, 11.314], [5.39, 0.208, 13.23], [9.708, 0.479, 12.235], [2.686, 3.448, 12.228], [6.019, 4.172, 6.507], [0.948, 5.666, 8.457], [8.981, 9.932, 11.269], [5.645, 10.463, 10.578], [9.992, 1.498, 7.606], [1.833, 7.484, 12.102], [1.41, 1.772, 5.708], [4.878, 3.687, 9.795], [2.364, 9.515, 6.233], [7.235, 5.285, 6.362], [2.889, 6.406, 14.15], [3.223, 0.955, 10.314], [0.666, 7.797, 9.747], [10.292, 4.177, 11.385], [8.639, 6.889, 11.486], [4.112, 3.984, 8.424], [5.928, 7.349, 8.372], [10.37, 1.303, 6.024], [6.036, 4.91, 9.832], [1.349, 4.352, 11.809], [1.483, 3.366, 7.716], [7.531, 9.576, 11.776], [6.854, 8.644, 14.466], [9.534, 3.116, 12.336], [3.879, 3.711, 11.093], [8.346, 4.826, 5.245], [1.202, 6.092, 16.383], [3.774, 5.391, 20.836], [10.773, 0.14, 20.833], [9.615, 4.044, 17.927], [7.273, 7.918, 20.646], [8.952, 1.418, 14.516], [7.428, 3.019, 16.948], [3.882, 4.716, 18.587], [5.286, 6.622, 18.977], [1.61, 0.902, 18.813], [5.797, 1.278, 18.902], [10.774, 3.917, 22.222], [5.92, 9.169, 18.76], [9.022, 2.623, 22.593], [7.295, 5.685, 17.408], [2.023, 1.253, 21.116], [3.996, 8.372, 16.632], [5.523, 7.875, 22.601], [3.774, 3.915, 22.219], [7.716, 8.68, 17.038], [5.525, 1.252, 21.116], [1.396, 10.127, 16.354], [3.414, 2.972, 17.704], [10.494, 8.135, 17.319], [3.772, 2.664, 20.632], [7.426, 0.07, 18.265], [3.903, 5.491, 16.768], [2.027, 5.063, 22.653], [3.774, 0.137, 20.83], [9.024, 6.509, 21.133], [2.023, 2.623, 22.586], [6.526, 0.558, 16.464], [5.383, 2.181, 17.125], [9.024, 10.32, 22.65], [10.774, 5.393, 20.84], [7.312, 7.464, 18.483], [10.773, 9.172, 22.228], [1.924, 8.213, 16.443], [5.999, 6.031, 14.497], [5.524, 2.622, 22.588], [10.766, 2.668, 20.635], [9.446, 2.381, 16.603], [5.524, 5.062, 22.651], [2.19, 1.44, 16.989], [10.765, 7.919, 20.647], [9.021, 7.876, 22.608], [8.595, 1.814, 18.838], [7.272, 2.666, 20.633], [5.716, 3.9, 18.603], [9.023, 1.256, 21.118], [7.74, 3.74, 18.84], [5.526, 6.504, 21.129], [7.275, 3.915, 22.221], [8.93, 6.486, 19.129], [9.076, 3.952, 15.187], [5.555, 3.647, 15.463], [4.176, 8.326, 18.626], [3.774, 9.171, 22.225], [7.276, 5.391, 20.838], [2.025, 10.318, 22.647], [10.754, 9.748, 18.574], [5.523, 10.318, 22.648], [2.021, 7.876, 22.6], [9.026, 5.064, 22.654], [7.33, 4.74, 15.738], [4.223, 5.074, 14.942], [7.274, 9.17, 22.227], [3.976, 0.974, 16.177], [2.024, 6.505, 21.13], [7.275, 0.138, 20.833], [3.771, 7.916, 20.644], [9.509, 0.342, 17.082], [2.227, 5.91, 19.05], [8.897, 9.486, 19.23], [9.69, 5.686, 11.718], [8.473, 6.521, 14.87], [3.203, 9.015, 14.096], [9.22, 9.275, 15.453], [10.746, 5.87, 18.265], [2.17, 8.694, 18.48], [0.384, 5.246, 14.644], [5.036, 9.848, 15.158]]}, "run_times": ["melt and quench of 2 cells with the learned potential PET-MAD, 64 runs (154 atoms): 2,233 to 4,545 s each on 4 vCPUs (AMD EPYC, Intel Xeon).", "r²SCAN relaxation, 128 runs (154 atoms): 103 to 852 s each on 16 vCPUs (AMD EPYC, Intel Xeon).", "HSE06 single point, 4 runs (154 atoms): 422 to 694 s each on 16 vCPUs (AMD EPYC)."]}